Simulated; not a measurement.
{"step": "Ru(C2H5)Cp(CO)2* → Ru(C2H4)Cp(CO)2* + H*", "abbreviations": {"Cp": "cyclopentadienyl, C5H5"}, "face": "Ru(10-15)", "about": "Part of a network of reactions for the thermal atomic layer deposition of Ru on itself. The slab was cut from the crystal at rev-vdW-DF2's lattice (a = 2.711, c = 4.276 Å), and is 7.2 Å thick, with its lowest 50% of atoms held. It has narrow (0001) terraces, between steps of both close-packed sorts. In rev-vdW-DF2's tests of this slab with Cl, CO and an adatom, a finer k-mesh than the energies' moved an energy of adsorption by up to 0.01 eV (0.6%), a wider cell (where the site was the same) by 0.01 eV (0.6%), and more held layers by 0.13 eV (7.0%), where the percentages are of those energies' mean size.", "method": "Plane-wave PAW DFT in our DFT code. rev-vdW-DF2 made the structures and vibrations, from starts that learned potentials proposed, and r²SCAN+rVV10, optB88-vdW and RPBE are single points on those structures. optB88-vdW is close kin to rev-vdW-DF2, so their agreement shows little, and RPBE has no dispersion, so it binds large fragments too weakly. A star marks what is adsorbed. Each fragment is alone in its cell on a clean face, where a film that grows is crowded and rough. Energies are electronic, with no zero-point energy unless they say so. The slab is Ru100, with its lowest 50 atoms held, in a cell of 1.69 nm² by 25 Å, with a dipole correction. Its k-mesh is 2×2 shifted for structures and 2×2 shifted for energies, which are extrapolated from a Gaussian smearing of 0.2 eV. Each energy had a search for lower electronic states. rev-vdW-DF2's also tested for a magnet, and the other methods have spin only where it found one. Wavenumbers are with the slab held still, so by the reduced mass the stretch of a bond to one of its atoms is too low, by up to about half where that atom is much the lighter. Reactants and products are each at their lowest found, and apart, from runs that aren't among those timed here. For a metal complex that any cycle doses, a whole silane, H2, O2, O3 and N2O, that is only among the forms in which it lands from the gas. Free molecules and solids were relaxed in rev-vdW-DF2 too, in cells and meshes of their own, and each method has one cutoff for them and the slab. Atoms count as bonded within 1.22 times the sum of their covalent radii plus 0.1 Å, and hollows of different stacking aren't told apart.", "search": "The learned potential PET-MAD began 18 scans and 40 guesses with the bonds half made, and refined the lowest, which it also tried at 24 other places. Another learned potential climbed from 32 copies of the lowest tops. DFT tried 3 of the lowest paths, and a lower one may exist. Moves between sites and conformers are taken to be faster than the step. One calculator jumped between all these structures, which is the likely cause of any warning on its trajectory's energy.", "known_errors": ["Against 15 barriers of small molecules on Ru, Rh, Ir and NiAl, derived from measurements (three are those of functionals that match molecular beams, one of them RPBE), the mean absolute error was 0.41 eV (46% of the mean size) in rev-vdW-DF2, 0.50 (55%) in r²SCAN+rVV10, 0.35 (39%) in optB88-vdW and 0.16 (18%) in RPBE. On average rev-vdW-DF2 put the 7 from the gas 0.56 eV (77%) too low, the 5 splittings on the surface 0.29 eV (31%) too low and the 3 recombinations 0.28 eV (22%) too high. In rev-vdW-DF2, 29 differences between them of over 0.2 eV (0.87 on average) were 58% off, and 86% had the right sign. So rev-vdW-DF2 missed our pass mark (0.2 eV and 25%, with differences under 50% off and 85% right in sign). RPBE met it. Trends between faces are barely tested. No measured case had a halogen, a precursor or a large ligand, or was on Mo or a silicide.", "In all 26 whole reactions that were checked against tabulated enthalpies (of metal halides, carbonyls and RuO₄), all four methods put the way from the gaseous precursor to the film too far uphill, by a mean 1.6 to 1.9 eV a molecule (47% to 57% of the mean size). Their spread doesn't show this error, and how it's shared among the steps is unknown.", "A random 162 steps were searched again on PET-MAD alone, about three times as hard and from another seed. In rev-vdW-DF2 its top was over 0.1 eV lower (about 14% of a typical barrier) in 24, and that much higher in 11. Only 10 of the lower ones were converged saddles that lead to the products, and those were at most 0.5 eV lower.", "As a test of the program alone, VASP made r²SCAN+rVV10 single points on the same structures for 1099 steps of smaller fragments without spin. Its barriers differed from our DFT code's by a mean 0.004 eV (0.6% of their mean size), and by at most 0.03."], "outcome": "The top is a saddle that was converged on DFT's forces, with a negative curvature along its mode. DFT relaxations from its two sides gave the structures before and after it. Those could stop at 0.05 eV/Å, so either may be a shelf and no true minimum.", "top_above_the_free_molecule_eV": {"rev-vdW-DF2": -2.29, "r²SCAN+rVV10": -2.82, "optB88-vdW": -2.09, "RPBE": 0.53, "range": "3.35 eV, 173% of their mean size (0.73 eV without RPBE)", "signs": "differ, but only by RPBE's"}, "in_rev-vdW-DF2": {"apart": {"Ru(C2H5)Cp(CO)2*": "Ru to 4 Ru; C to 1 Ru (×4); O to 1 Ru (×2); C to 3 Ru", "Ru(C2H4)Cp(CO)2*": "Ru to 5 Ru; C to 1 Ru (×6); C to 2 Ru (×2); O to 1 Ru (×2); C to 3 Ru", "H*": "H to 2 Ru"}, "along_the_path": {"before": {"eV_against_the_top_on_the_structures_mesh": -1.19, "parting_C5–H7_Å": 1.11, "bonded": "Ru to 4 Ru; C to 1 Ru (×4); O to 1 Ru (×2); C to 3 Ru"}, "top": {"eV_against_the_top_on_the_structures_mesh": 0.0, "parting_C5–H7_Å": 1.67, "bonded": "Ru to 2 Ru; C to 1 Ru (×3); H to 1 Ru; O to 1 Ru (×2); C to 3 Ru"}, "after": {"eV_against_the_top_on_the_structures_mesh": -0.52, "parting_C5–H7_Å": 3.1, "bonded": "Ru to 2 Ru; C to 1 Ru (×3); H to 3 Ru; O to 1 Ru (×2); C to 3 Ru"}}, "at_the_top": {"bonds_to_the_slab_Å": {"Ru1–Ru(s)": [2.71, 2.74], "C5–Ru(s)": [2.29], "H7–Ru(s)": [1.69], "C17–Ru(s)": [2.44], "C19–Ru(s)": [1.97], "O20–Ru(s)": [2.17], "C21–Ru(s)": [2.06, 2.21, 2.35], "O22–Ru(s)": [2.12]}, "own_bonds_Å": {"Ru1–C2": 2.22, "C2–C5": 1.52, "Ru1–C9": 2.33, "Ru1–C11": 2.24, "C9–C11": 1.42, "Ru1–C13": 2.24, "C11–C13": 1.44, "Ru1–C15": 2.33, "C13–C15": 1.43, "Ru1–C17": 2.39, "C9–C17": 1.44, "C15–C17": 1.45, "Ru1–C19": 2.0, "C19–O20": 1.24, "Ru1–C21": 2.06, "C21–O22": 1.28}, "bader_charge_e": -1.12, "bader_charges_e": {"Ru1": 0.68, "C2": -0.11, "C5": -0.18, "C9": -0.08, "C11": -0.09, "C13": -0.1, "C15": -0.1, "C17": -0.18, "C19": 0.55, "O20": -1.14, "C21": 0.32, "O22": -1.06}, "work_function_eV": {"clean": 4.87, "with_it": 4.26}, "d_band_centre_of_the_bonded_atoms_when_clean_eV": -1.4, "largest_move_of_a_slab_atom_Å": 0.16, "wavenumbers_cm-1": "892i 57 71 93 102 108 145 159 177 191 234 261 286 290 306 311 323 333 341 395 411 443 453 466 497 550 568 595 702 764 774 790 805 813 843 888 902 920 931 986 994 1009 1021 1044 1085 1103 1212 1214 1271 1301 1333 1344 1387 1391 1395 1444 1737 2706 2868 2921 2936 2998 3106 3135 3145 3154"}}, "notes": ["Whatever has over nine atoms other than H is in a wider cell than the rest. Each energy is taken against its own cell's clean slab."], "doubts": ["Some of these results are doubtful; see the notes after them."], "notes_on_the_results": {"doubts": ["Ru(C2H4)Cp(CO)2* has a ring that lies on the slab, and holds its Ru by only one carbon, so it's well on the way to splitting."]}, "run_times": ["a search for a fragment's poses with the learned potential PET-MAD (122 atoms): 2,779 s on 16 vCPUs (AMD EPYC).", "a search for a step's saddles with the learned potential PET-MAD (122 atoms): 2,142 s on 16 vCPUs (Intel Xeon).", "rev-vdW-DF2 search for a saddle and its ends in our DFT code, with the learned potential PET-MAD choosing the steps, 2 runs (122 atoms): 2,114 to 3,464 s each on 16 vCPUs (AMD EPYC, Intel Xeon).", "rev-vdW-DF2 relaxation of a slab in our DFT code (100 atoms): 60 s on 16 vCPUs (AMD EPYC).", "rev-vdW-DF2 single point on a slab in our DFT code, with a search for lower electronic states, 3 runs (100 to 122 atoms): 44 to 722 s each on 16 vCPUs (AMD EPYC).", "r²SCAN+rVV10 single point on a slab in our DFT code, with a search for lower electronic states, 2 runs (100 to 122 atoms): 226 to 1,047 s each on 16 vCPUs (AMD EPYC, Intel Xeon).", "optB88-vdW single point on a slab in our DFT code, with a search for lower electronic states, 2 runs (100 to 122 atoms): 54 to 96 s each on 16 vCPUs (AMD EPYC).", "RPBE single point on a slab in our DFT code, with a search for lower electronic states, 2 runs (100 to 122 atoms): 53 to 59 s each on 16 vCPUs (AMD EPYC, Intel Xeon).", "searches for saddles and their ends with a learned potential, and not DFT (122 atoms): 40 s on one shared H100.", "rev-vdW-DF2 force constants of an adsorbate by finite differences in our DFT code, 4 runs (122 atoms): 1,453 to 2,609 s each on 16 vCPUs (AMD EPYC, Intel Xeon)."]}